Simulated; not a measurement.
{"formula": "Ti5Al3", "space_group": "Cmmm", "property": "orbital make-up of the electronic states", "method": {"name": "r²SCAN, with Löwdin's projections of the states", "program": "our DFT code", "known_error": "In our tests on 61 crystals, our DFT code and VASP agreed within 0.05 eV on a centre and 1 point on a share nine times in ten, but another choice of orbitals often changes a share by 10 to 60% of itself, and typically moves a centre by 0.1 eV, or by 0.3 for an early metal's d and 0.7 for a metal's p."}, "notes": ["Our DFT code projects the states on free atoms' orbitals, made orthogonal by Löwdin's method, and our own script averages over energy, so counts and shares are approximate.", "A shell's centre is the mean energy of the middle 80% of its filled states, over all its element's atoms, and its marks are the means around their 10% and 90% points. Its count includes its share of the bonds, so a formally empty shell has one too.", "Energies are from the Fermi level, and states are counted down to −17 eV. A shell may have gaps between its marks, so its centre is a mean and needn't be a level. Weight in a distant band can pull a mark far out, and the centre too.", "Densities of states are of both spins, and are converged to about 5%, except beside narrow peaks and in dips. Those at the Fermi level are averaged over about 0.1 eV, so beside a steep edge they take in its tail.", "The rest of the states lies in shells that aren't named, such as most elements' outer s, or in no orbital, as between the atoms. Most metals' empty p shells aren't projected on, so their neighbours' counts and shares take in part of that weight."], "caution": "The crystal's structure or ground state is in some doubt; see the notes after the results.", "structure": {"cell": {"a": 7.872, "b": 8.316, "c": 4.002}, "sites": [["Ti", "2a", 0, 0, 0], ["Ti", "4e", 0.25, 0.25, 0], ["Ti", "4j", 0, 0.235, 0.5], ["Al", "2b", 0.5, 0, 0], ["Al", "4h", 0.2572, 0, 0.5]], "relaxed_in": "r²SCAN", "starting_structure": "a calculated one from the Alexandria database"}, "values": {"filled_shells": {"Ti 3d": {"electrons_per_atom": 3.0, "centre_eV": -1.34, "lower_mark_eV": -3.4, "upper_mark_eV": -0.3}, "Al 3p": {"electrons_per_atom": 2.5, "centre_eV": -2.88, "lower_mark_eV": -6.1, "upper_mark_eV": -0.9}}, "states_at_the_fermi_level_per_eV_per_atom": 0.69, "mean_states_per_eV_per_atom_in_ranges_from_the_fermi_level": {"−1.5 to 0 eV": 0.93, "−0.3 to 0 eV": 0.78, "0 to 0.3 eV": 0.97, "0 to 1.5 eV": 0.88}, "shares_at_the_fermi_level_percent": {"Ti 3d": 83, "Al 3p": 8, "the rest": 9}, "states_at_the_fermi_level_per_eV_per_atom_of_its_element": {"Ti 3d": 0.92, "Al 3p": 0.15}}, "ground_state": {"method": "r²SCAN", "program": "our DFT code", "energy_above_hull_meV_per_atom": 43, "magnetic_order": "antiferromagnetic", "kind_of_order_is_decided_in_this_method": false}, "notes_on_the_results": {"notes": ["Within 1.5 eV of the Fermi level the density of states, per eV and atom and averaged over about 0.1 eV, is highest (1.22) at −0.70 eV. It stays above half of that from −1.38 to +0.93 eV. Within 1.5 eV of the Fermi level it is lowest (0.47) at the lower end of that range.", "The remaining notes are on the crystal's structure and ground state.", "The magnetic order is undecided, since the lowest states are too close to rank with confidence. Only some starts reach its moments, and DFT often gives such a metal moments that the real one lacks, so this one's may not be real."]}, "run_times": {"this_property": ["Our DFT code, r²SCAN single point with density of states (16 atoms, 180 k-points, 1,152-point k-mesh for the density of states, spin-polarised): 58 s on 16 vCPUs (AMD EPYC)."]}}